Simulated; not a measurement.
{"formula": "MnCuAs", "space_group": "P4/nmm", "property": "surface energy and work function", "of": {"face": "(1 0 0)", "termination": "half a plane of MnCuAs, with MnCuAs at 1.90 Å beneath it as cut"}, "method": {"name": "r²SCAN on a slab", "program": "dft", "known_error": "In our r²SCAN tests on four faces of Fe and Ni, work functions were 0.25 to 1.0 eV too low, and Fe's mean surface energy matched measurement; other magnets' are untested."}, "notes": ["The slab was started in the crystal's magnetic order, and no other was tried at the face.", "The surface stress is rough: in our test on one face of a metal, it went from 0.8 to 1.9 N/m with the mesh and the thickness.", "The moments are sizes, for each element's outermost atoms, however deep those lie. Each is within a sphere whose radius is about 0.4 of its atom's shortest bond, so a change in that bond at the face changes the value by that alone.", "The cut leaves half of one plane on each side, and a face that ends in a whole plane can have very different values.", "The cut breaks 16.8 Mn–As (2.73 Å), 12.6 Cu–As (2.51 Å), 12.6 Mn–Cu (2.85 Å) and 8.4 Cu–Cu (2.69 Å) bonds per nm², for the two new faces together.", "The slab is bare and stoichiometric. A learned potential (PET-OMat) chose its cut and starting positions, from which r²SCAN relaxed it. A reconstruction may have been missed, and no other thickness was tried.", "The remaining notes are on the crystal's structure and ground state.", "r²SCAN can give a metal moments that are too large, or that the real one lacks, and can choose the wrong order.", "r²SCAN's large moments on Mn made several metals' volumes over 5% too large in our tests."], "structure": {"origin_choice": 2, "cell": {"a": 3.803, "c": 6.266}, "sites": [["Mn", "2c", 0.25, 0.25, 0.3395], ["Cu", "2a", 0.75, 0.25, 0], ["As", "2c", 0.25, 0.25, 0.7375]], "relaxed_in": "r²SCAN", "starting_structure": "a calculated one from the Materials Project", "slab": {"atoms": 36, "thickness_A": 11.4, "surface_cell": {"a": 7.61, "b": 7.33, "gamma": 58.7}}}, "values": {"surface_energy_J_per_m2": 0.95, "work_function_eV": 4.26, "tensile_surface_stress_averaged_over_directions_N_per_m": 0.1, "outer_atoms_move_out_from_slab_middle_A": {"Mn": -0.48, "Cu": -0.45, "As": -0.05}, "moment_within_spheres_of_topmost_atoms_μB": {"Mn": 3.93}, "their_moment_within_spheres_in_the_crystal_μB": {"Mn": 3.97}}, "ground_state": {"method": "r²SCAN", "program": "dft", "energy_above_hull_meV_per_atom": 54, "magnetic_order": "antiferromagnetic"}, "notes_on_the_results": {"notes": ["Another cut of this face gives 1.03 J/m²."]}, "run_times": {"this_property": ["The learned potential PET-OMat, first guess at the structure, which DFT may not use (6 atoms): 14 s on 4 vCPUs (AMD EPYC).", "The learned potential PET-OMat, screening and relaxations of candidate slabs, 3 runs (at most 96 atoms): from 18 s (1 face) to 2.2 min (12 faces) on 16 vCPUs (Intel Xeon), summing to 3.1 min.", "r²SCAN relaxation in a fixed cell, 4 runs (spin-polarised, cell with vacuum): from 54 s (12 atoms, 100 k-points, 4 steps) to 21 min (36 atoms, 25 k-points, 6 steps) on 16 vCPUs, summing to 46 min.", "r²SCAN single point, 8 runs (spin-polarised): from 32 s (12 atoms, 225 k-points, cell with vacuum) to 17 min (36 atoms, 64 k-points, cell with vacuum) on 16 vCPUs (AMD EPYC), summing to 49 min.", "Together these used 26 vCPU-hours.", "These runs were for 4 cuts of its faces together."]}}